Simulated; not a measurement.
{"formula": "Ag3VSeS3", "space_group": "R3m", "property": "lattice thermal conductivity", "of": {"temperature_K": 600}, "method": {"name": "the phonons' Boltzmann equation with three-phonon, four-phonon and isotope scattering, and wave-like tunnelling between branches, on forces from r²SCAN+rVV10", "program": "The DFT code, phono3py 4.13 and FourPhonon 1.3, with our own scripts for the force constants", "known_error": "In our tests near 300 K, some in PBEsol, crystals that were too anharmonic for this method or had imaginary modes came out at 0.3 to 4 times the measured value."}, "notes": ["Se and S are ordered here on sites with like surroundings, over which a real sample may mix them at random. The conductivity is the ordered model's. Scattering by disorder is left out, so the disordered alloy's may be several times lower, above all where it mixes unlike masses.", "Wavevectors q are in the reciprocal axes of the conventional cell.", "The remaining notes are on the crystal's structure and ground state.", "r²SCAN+rVV10 puts Cu's and Ag's filled d levels too high, so such a compound's gap is typically 0.6 to 1.1 eV too narrow, and can close."], "caution": "Some of these results are doubtful; see the notes after them.", "values": {"conductivity_W_per_m_K": null}, "structure": {"cell": {"a": 8.577, "c": 9.94}, "sites": [["Ag", "9b", 0.1675, 0.8325, 0], ["V", "3a", 0, 0, 0.1646], ["Se", "3a", 0, 0, 0.4075], ["S", "9b", 0.1921, 0.8079, 0.7553]], "relaxed_in": "r²SCAN+rVV10", "starting_structure": "a calculated one from the Open Quantum Materials Database"}, "ground_state": {"method": "r²SCAN+rVV10", "program": "dft", "energy_above_hull_meV_per_atom": 81, "magnetic_order": "none"}, "notes_on_the_results": {"notes": ["The conductivity isn't settled, since in displacements as large as thermal motion's at 600 K the cubic forces are 31.7% of the harmonic ones, and we trust force constants of the lattice at rest only up to 30%. The fitted force constants give no imaginary phonon.", "Its phonons' widths are on average 13.9% of their frequencies, where we trust this perturbation theory only up to 8%. Without four-phonon scattering, whose calculated rates are unsure once they are so high, the mean width would be 7.3%. The solution itself came to 0.58 W/(m K), as a mean over directions. That and the figures below may be far off, and count as no values. In our tests, crystals that were too anharmonic mostly came out at 0.4 to 0.9 times their measured conductivities, but CuI at 4 times. The force constants were fitted to the forces in 170 randomly displaced supercells, with Born charges found by perturbation theory with r²SCAN.", "By direction, the solution came to 0.60 W/(m K) in the plane of a and b, and 0.54 along c.", "The heat capacity is 1.53 MJ/(m³ K). In displacements as large as classical thermal motion's, the cubic forces are 32% of the harmonic ones. The strongest bonds set that figure, which says little of a loosely held atom. Over all the modes, most of which carry little heat, the phonons' widths are on average 13.9% of their frequencies, and would be 7.3% without four-phonon scattering. Four-phonon collisions make 58% of the scattering of those that carry the heat.", "Half of the heat is carried by phonons below 18 cm⁻¹, and nine tenths below 49, in a spectrum that reaches 410 and whose widest gap runs from 312 to 375. Half is carried by free paths of over 18 nm, in modes that hold 0.39% of the heat capacity. Half is carried by phonons that are faster than 1.7 km/s, and half by those that live longer than 9.4 ps. These medians follow whichever modes still carry the heat, so more scattering can raise them.", "By frequency, in steps of 10 cm⁻¹ from zero, the shares of the heat are 17, 42, 20, 4, 8 and 5%, with 5% above 60. By branch, counted from the lowest at each wavevector, the first 6 carry 27, 30, 24, 4, 6 and 6%, and the other 18 together 4%.", "These are the 8 modes with the largest shares of the heat on this mesh of 1,701 wavevectors, each with its number of equivalent wavevectors, its frequency, speed and lifetime, and their joint share: branch 3 at q = (1/9, 0, 0), ×6, 15 cm⁻¹, 3.1 km/s, 38 ps, 11.4%; branch 1 at q = (1/9, 0, 0), ×6, 7 cm⁻¹, 1.7 km/s, 54 ps, 4.8%; branch 2 at q = (1/9, 0, 0), ×6, 9 cm⁻¹, 1.9 km/s, 38 ps, 4.1%; branch 2 at q = (1/9, 1/9, 1/7), ×12, 15 cm⁻¹, 2.0 km/s, 19 ps, 3.3%; branch 3 at q = (1/9, 0, 1/7), ×6, 23 cm⁻¹, 3.1 km/s, 9.8 ps, 2.6%; branch 3 at q = (0, 0, 1/7), ×2, 12 cm⁻¹, 2.5 km/s, 37 ps, 2.5%; branch 1 at q = (0, 1/9, 1/7), ×6, 8 cm⁻¹, 1.6 km/s, 37 ps, 2.5%; branch 2 at q = (0, 1/9, 1/7), ×6, 14 cm⁻¹, 1.9 km/s, 16 ps, 1.6%. The modes nearest Γ also stand for the longer waves that the mesh misses, so their shares, and those of the lowest frequencies, depend on the mesh. The four-phonon rates are sampled at random, so the lifetime and share of a mode that is scattered mostly that way can be far off.", "It would be 134% higher without four-phonon scattering, the same with one isotope of each element, and the same by relaxation times, which treat every collision as resisting the flow. The rise without four-phonon scattering is more than those collisions' share suggests, partly since it rests on modes with little other scattering, which are sampled coarsely. Tunnelling between modes gives 29% of it, or 0.17 W/(m K), which is left out of the shares of the heat above. Our own correction for the longest sound waves, which phono3py's mesh samples poorly, gives 11% of the conductivity. In grains of 100 nm, whose walls scatter every phonon, it is 0.48 W/(m K), or 83% as much. That includes 0.17 W/(m K) of tunnelling, which was calculated again with the walls' scattering added to the modes' widths. Of the heat in those grains, tunnelling aside, half is carried below 20 cm⁻¹ and nine tenths below 53, and the lowest three branches carry 75%. With tunnelling, the conductivity within such a grain is 0.50 W/(m K) along a, 0.50 along b and 0.45 along c. Tunnelling isn't calculated again for the mean values without four-phonon scattering and with one isotope of each element, but is held at 0.17 W/(m K).", "By the fitted force constants, the lowest optical mode at Γ is 32 cm⁻¹, with 82% of its kinetic energy on Ag; and the lowest mode of the waves that double the cell, at q = (0, 1/2, 1), is 14 cm⁻¹, with 80% of its kinetic energy on Ag and 10% on S. Under 40 cm⁻¹ the fit can be off by tens of cm⁻¹, and can hide a weak instability. A mode can be low because its atoms are heavy, so these shares needn't show which atom is held most loosely.", "At 600 K its phonons are strongly damped. Heat then also shifts their frequencies, which is left out, and can change the value by a third or more.", "A separate calculation of its harmonic spectrum, by frozen waves, found no imaginary mode at its own wavevectors."]}, "run_times": {"this_property": ["Drawing of randomly displaced supercells: 2 s on 4 vCPUs (AMD EPYC).", "r²SCAN+rVV10 single point, 112 runs: from 5 s (32 atoms, 2×2×2 k-mesh) to 19 s (40 atoms, 12 k-points) on 16 vCPUs, summing to 22 min.", "r²SCAN+rVV10 single point, 62 runs: from 14 s (24 atoms, 9 k-points) to 32 s (32 atoms, 6 k-points) on 4 vCPUs (AMD EPYC), summing to 24 min.", "r²SCAN DFPT permittivity and Born charges with their ground state (8 atoms, 112 k-points, further k-points of its own for the field's response): 21 s on 16 vCPUs (AMD EPYC).", "phono3py and FourPhonon, phonon Boltzmann transport with three-phonon scattering and randomly sampled four-phonon processes, after a fit of force constants to given forces (8 atoms, 1,701 three-phonon q-points): 3.4 min on 16 vCPUs (Intel Xeon).", "Together these used 8.4 vCPU-hours."]}}